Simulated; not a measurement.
{"formula": "Ca5Y7Al16Cr2Si2O48", "space_group": "P1", "property": "relaxed structure and formation energy", "method": {"name": "r²SCAN+U (U = 1 eV on Cr)", "program": "dft", "known_error": "On oxides and halides with a U in our tests, it missed measured formation enthalpies by 0.03 eV per atom and volumes by 1% on average. Its competing phases and elements may have used any of our builds. Put on one zero, their energies agreed within 0.13 meV per atom in nine of ten, but about one magnetic run in fifty ended in another state."}, "notes": ["A learned potential took the relaxation's first steps, and DFT finished it. No distortion of lower symmetry was looked for, except any that an order of spins or orbitals brings, so the crystal may be unstable against one.", "The hull is built from a list of measured and predicted phases of these elements, in the same method. Most of those were relaxed by a learned potential and then loosely by DFT, which in a few left the potential's cell as it was.", "The energies of the metals with a U, and of O₂, F₂ and Cl₂, each have a shift that is fitted to measured formation enthalpies.", "A label such as Ca1 counts that element's sites, in the structure's order.", "r²SCAN+U can choose the wrong magnetic order, or give one to a crystal that really has none."], "caution": "Some of these results are doubtful; see the notes after them.", "structure": {"cell": {"a": 10.391, "b": 10.394, "c": 10.425, "alpha": 109.4, "beta": 109.49, "gamma": 109.46}, "sites": [["Ca", "1a", 0, 0, 0], ["Ca", "1a", 0.003, 0.3866, 0.1351], ["Ca", "1a", 0.1223, 0.7496, 0.1284], ["Ca", "1a", 0.129, 0.2592, 0.6297], ["Ca", "1a", 0.2449, 0.8786, 0.8772], ["Y", "1a", 0.2476, 0.7617, 0.5067], ["Y", "1a", 0.4983, 0.506, 0.0016], ["Y", "1a", 0.5001, 0.3777, 0.6276], ["Y", "1a", 0.6208, 0.0071, 0.8813], ["Y", "1a", 0.6323, 0.5144, 0.3804], ["Y", "1a", 0.7531, 0.8861, 0.3801], ["Y", "1a", 0.7518, 0.2598, 0.5036], ["Al", "1a", 0.0005, 0.8766, 0.6293], ["Al", "1a", 0.0018, 0.5079, 0.505], ["Al", "1a", 0.1264, 0.0075, 0.3843], ["Al", "1a", 0.1338, 0.5141, 0.8854], ["Al", "1a", 0.2567, 0.2582, 0.0068], ["Al", "1a", 0.3744, 0.6398, 0.7558], ["Al", "1a", 0.3749, 0.1338, 0.7552], ["Al", "1a", 0.378, 0.6323, 0.2542], ["Al", "1a", 0.5007, 0.0049, 0.5058], ["Al", "1a", 0.5041, 0.8826, 0.1275], ["Al", "1a", 0.6229, 0.7547, 0.6271], ["Al", "1a", 0.6294, 0.2602, 0.1298], ["Al", "1a", 0.7531, 0.3871, 0.8812], ["Al", "1a", 0.8757, 0.6307, 0.7532], ["Al", "1a", 0.8796, 0.1352, 0.2626], ["Al", "1a", 0.8819, 0.6315, 0.2528], ["Cr", "1a", 0.3673, 0.1208, 0.2474], ["Cr", "1a", 0.8831, 0.1379, 0.7622], ["Si", "1a", 0.2506, 0.3838, 0.3813], ["Si", "1a", 0.7506, 0.7582, 0.0025], ["O", "1a", 0.0555, 0.2127, 0.9461], ["O", "1a", 0.0673, 0.6445, 0.8686], ["O", "1a", 0.07, 0.2396, 0.2552], ["O", "1a", 0.0758, 0.8132, 0.3381], ["O", "1a", 0.181, 0.0196, 0.2401], ["O", "1a", 0.1863, 0.5478, 0.0764], ["O", "1a", 0.1947, 0.9353, 0.6696], ["O", "1a", 0.197, 0.6494, 0.6518], ["O", "1a", 0.2566, 0.1125, 0.054], ["O", "1a", 0.2676, 0.5274, 0.3442], ["O", "1a", 0.2827, 0.5189, 0.8357], ["O", "1a", 0.2835, 0.1553, 0.5747], ["O", "1a", 0.298, 0.2524, 0.8564], ["O", "1a", 0.3013, 0.4401, 0.5667], ["O", "1a", 0.3625, 0.8088, 0.3602], ["O", "1a", 0.3645, 0.9393, 0.1437], ["O", "1a", 0.3826, 0.3311, 0.3684], ["O", "1a", 0.4009, 0.4531, 0.1589], ["O", "1a", 0.4607, 0.0181, 0.6592], ["O", "1a", 0.4613, 0.8352, 0.9357], ["O", "1a", 0.4768, 0.7547, 0.6762], ["O", "1a", 0.4818, 0.1219, 0.935], ["O", "1a", 0.4959, 0.1519, 0.456], ["O", "1a", 0.4998, 0.7325, 0.174], ["O", "1a", 0.5571, 0.338, 0.8361], ["O", "1a", 0.5662, 0.6258, 0.8598], ["O", "1a", 0.5723, 0.2537, 0.2743], ["O", "1a", 0.5798, 0.7164, 0.4352], ["O", "1a", 0.6693, 0.6067, 0.6313], ["O", "1a", 0.6798, 0.4566, 0.175], ["O", "1a", 0.6962, 0.0364, 0.2775], ["O", "1a", 0.6997, 0.054, 0.5571], ["O", "1a", 0.755, 0.4279, 0.7296], ["O", "1a", 0.7592, 0.7167, 0.144], ["O", "1a", 0.7732, 0.9559, 0.7702], ["O", "1a", 0.776, 0.2062, 0.1379], ["O", "1a", 0.7905, 0.941, 0.0563], ["O", "1a", 0.7922, 0.2274, 0.8651], ["O", "1a", 0.8528, 0.5127, 0.5507], ["O", "1a", 0.8555, 0.7343, 0.4293], ["O", "1a", 0.8755, 0.74, 0.9475], ["O", "1a", 0.8922, 0.5307, 0.074], ["O", "1a", 0.9511, 0.0298, 0.6424], ["O", "1a", 0.9544, 0.3126, 0.4552], ["O", "1a", 0.9705, 0.0458, 0.3718], ["O", "1a", 0.9738, 0.3121, 0.7432], ["O", "1a", 0.9813, 0.8234, 0.7663], ["O", "1a", 0.9954, 0.5552, 0.3571]], "relaxed_in": "r²SCAN+U (U = 1 eV on Cr)", "before_relaxation": {"source": "a calculated one from the Materials Project", "space_group": "P1", "cell": {"a": 10.498, "b": 10.501, "c": 10.52, "alpha": 109.34, "beta": 109.52, "gamma": 109.46}, "sites": [["Ca", "1a", 0, 0, 0], ["Ca", "1a", 0.005, 0.3852, 0.1348], ["Ca", "1a", 0.1223, 0.7469, 0.1296], ["Ca", "1a", 0.1298, 0.258, 0.6326], ["Ca", "1a", 0.2467, 0.8756, 0.8773], ["Y", "1a", 0.2492, 0.761, 0.5086], ["Y", "1a", 0.5003, 0.5055, 0.0037], ["Y", "1a", 0.5024, 0.3786, 0.6305], ["Y", "1a", 0.6235, 0.0068, 0.8826], ["Y", "1a", 0.6344, 0.5144, 0.383], ["Y", "1a", 0.7551, 0.8862, 0.3834], ["Y", "1a", 0.756, 0.2604, 0.5081], ["Al", "1a", 0.0024, 0.8768, 0.6318], ["Al", "1a", 0.0034, 0.5075, 0.5067], ["Al", "1a", 0.128, 0.0073, 0.3877], ["Al", "1a", 0.1351, 0.5128, 0.8869], ["Al", "1a", 0.2573, 0.2603, 0.0093], ["Al", "1a", 0.3761, 0.639, 0.758], ["Al", "1a", 0.3769, 0.133, 0.7576], ["Al", "1a", 0.3794, 0.6325, 0.2559], ["Al", "1a", 0.5015, 0.004, 0.5069], ["Al", "1a", 0.5074, 0.8827, 0.1301], ["Al", "1a", 0.6245, 0.7543, 0.6295], ["Al", "1a", 0.6316, 0.2591, 0.1316], ["Al", "1a", 0.7545, 0.3862, 0.8836], ["Al", "1a", 0.8787, 0.6313, 0.756], ["Al", "1a", 0.8813, 0.1351, 0.2648], ["Al", "1a", 0.8835, 0.6307, 0.2552], ["Cr", "1a", 0.369, 0.1209, 0.2484], ["Cr", "1a", 0.8826, 0.1362, 0.7625], ["Si", "1a", 0.2521, 0.3837, 0.3836], ["Si", "1a", 0.7529, 0.758, 0.005], ["O", "1a", 0.0585, 0.211, 0.9506], ["O", "1a", 0.0699, 0.6448, 0.8715], ["O", "1a", 0.0721, 0.239, 0.2573], ["O", "1a", 0.077, 0.813, 0.3398], ["O", "1a", 0.1878, 0.0206, 0.2458], ["O", "1a", 0.1884, 0.5491, 0.0788], ["O", "1a", 0.1967, 0.9343, 0.6718], ["O", "1a", 0.1988, 0.6483, 0.6536], ["O", "1a", 0.2648, 0.1175, 0.0637], ["O", "1a", 0.2684, 0.5268, 0.3459], ["O", "1a", 0.2851, 0.5179, 0.838], ["O", "1a", 0.2856, 0.1551, 0.5772], ["O", "1a", 0.3011, 0.2514, 0.8601], ["O", "1a", 0.3036, 0.4397, 0.5692], ["O", "1a", 0.3632, 0.8083, 0.3618], ["O", "1a", 0.3679, 0.9412, 0.1465], ["O", "1a", 0.3847, 0.3313, 0.3713], ["O", "1a", 0.403, 0.454, 0.161], ["O", "1a", 0.4613, 0.0171, 0.6602], ["O", "1a", 0.4625, 0.8341, 0.9377], ["O", "1a", 0.4783, 0.7538, 0.6788], ["O", "1a", 0.4834, 0.1204, 0.9371], ["O", "1a", 0.4959, 0.1511, 0.4547], ["O", "1a", 0.5018, 0.7332, 0.1771], ["O", "1a", 0.5582, 0.3369, 0.8378], ["O", "1a", 0.5687, 0.6248, 0.862], ["O", "1a", 0.574, 0.2528, 0.2764], ["O", "1a", 0.5803, 0.7148, 0.4369], ["O", "1a", 0.6729, 0.6074, 0.634], ["O", "1a", 0.6816, 0.4555, 0.1777], ["O", "1a", 0.6989, 0.0361, 0.2799], ["O", "1a", 0.6991, 0.053, 0.5565], ["O", "1a", 0.7561, 0.4284, 0.7323], ["O", "1a", 0.7605, 0.7159, 0.1463], ["O", "1a", 0.774, 0.9537, 0.7727], ["O", "1a", 0.7775, 0.2047, 0.1391], ["O", "1a", 0.7925, 0.9405, 0.0581], ["O", "1a", 0.793, 0.2272, 0.8676], ["O", "1a", 0.8553, 0.5127, 0.5538], ["O", "1a", 0.8569, 0.7334, 0.4317], ["O", "1a", 0.8792, 0.7416, 0.9514], ["O", "1a", 0.8933, 0.5301, 0.0765], ["O", "1a", 0.9527, 0.0286, 0.6426], ["O", "1a", 0.9552, 0.3122, 0.4562], ["O", "1a", 0.9728, 0.0461, 0.3737], ["O", "1a", 0.9757, 0.3129, 0.7435], ["O", "1a", 0.9866, 0.8249, 0.7709], ["O", "1a", 0.9976, 0.5559, 0.3597]]}}, "values": {"formation_energy_eV_per_atom": -3.425, "energy_above_hull_meV_per_atom": 32, "band_gap_eV": 0.36, "gap_is_direct": true, "least_direct_gap_eV": 0.36, "density_g_per_cm3": 4.18, "volume_Å3_per_atom": 10.84, "magnetic_order": "ferromagnetic", "kind_of_order_is_decided_in_this_method": false, "net_moment_μB_per_formula_unit": 3.0, "dimensions_of_bonding": 3, "is_polar": true, "nearest_neighbours_Å": {"Si–O": 1.62, "Al–O": 1.73, "Cr–O": 1.81, "Y–O": 2.25, "Ca–O": 2.3}, "neighbours": {"Ca1, Ca2, Ca3, Ca4 and Ca5": "8 O at 2.30 to 2.63 Å", "Y1, Y2, Y3, Y4, Y5, Y6 and Y7": "8 O at 2.25 to 2.59 Å", "Al1, Al2, Al3, Al4, Al5, Al9, Al10, Al11, Al12 and Al13": "4 O at 1.73 to 1.83 Å [AlO₄ tetrahedron, angles 98 to 119°]", "Al6, Al7, Al8, Al14, Al15 and Al16": "6 O at 1.86 to 2.04 Å [AlO₆ octahedron, angles 85 to 95°]", "Cr1": "6 O at 1.82 to 2.05 Å [CrO₆ octahedron, uneven bonds, angles 84 to 94°]", "Cr2": "6 O at 1.81 to 1.98 Å [CrO₆ octahedron, angles 85 to 93°]", "Si1 and Si2": "4 O at 1.62 to 1.67 Å [SiO₄ tetrahedron, angles 101 to 115°]", "O1, O5, O9 and O16": "1 Al at 1.74 to 1.80 Å, 1 Cr at 1.81 to 1.91 Å (Al–O–Cr 132 to 137°) and 2 Ca at 2.30 to 2.54 Å", "O2, O6, O42 and O47": "2 Al at 1.73 to 1.88 Å (133 to 137° apart) and 2 Ca at 2.30 to 2.48 Å", "O3 and O41": "1 Si at 1.62 to 1.63 Å, 1 Al at 1.96 to 1.97 Å (Si–O–Al 136 to 139°) and 2 Ca at 2.34 to 2.63 Å", "O4, O7, O8, O11, O12, O13, O15, O20, O22, O36, O44, O45 and O48": "2 Al at 1.75 to 1.93 Å (128 to 135° apart), 1 Ca at 2.33 to 2.58 Å and 1 Y at 2.25 to 2.41 Å", "O10, O14 and O37": "1 Si at 1.63 to 1.65 Å, 1 Al at 1.99 to 2.03 Å (Si–O–Al 135 to 137°), 1 Ca at 2.38 to 2.56 Å and 1 Y at 2.32 to 2.58 Å", "O17": "1 Si at 1.67 Å, 1 Cr at 2.05 Å (Si–O–Cr 134°) and 2 Y at 2.36 and 2.59 Å", "O18, O19, O21, O24, O25, O28, O29, O30, O31, O33, O39 and O40": "2 Al at 1.76 to 1.97 Å (127 to 132° apart) and 2 Y at 2.27 to 2.49 Å", "O23, O27 and O32": "1 Al at 1.78 to 1.81 Å, 1 Cr at 1.98 Å (Al–O–Cr 128 to 130°) and 2 Y at 2.31 to 2.46 Å", "O26 and O34": "1 Si at 1.65 to 1.66 Å, 1 Al at 2.01 to 2.04 Å (Si–O–Al 133 to 134°) and 2 Y at 2.36 to 2.56 Å", "O35, O38, O43 and O46": "1 Al at 1.80 to 1.83 Å, 1 Cr at 1.85 to 1.90 Å (Al–O–Cr 133 to 136°), 1 Y at 2.33 to 2.51 Å and 1 Ca at 2.40 to 2.56 Å"}, "shortest_distances_of_other_pairs_Å": {"Ca–Al": 2.95, "Ca–Si": 2.96, "Y–Al": 2.97, "Y–Si": 3.02, "Ca–Cr": 3.3, "Al–Al": 3.31, "Al–Si": 3.34, "Al–Cr": 3.34, "Y–Cr": 3.41, "Cr–Si": 3.42, "Ca–Ca": 3.59, "Ca–Y": 3.64, "Y–Y": 3.64}, "lowest_mixture_of_other_formulas": [{"formula": "Y3Al5O12", "space_group": "Ia-3d", "share_of_atoms": 0.583, "formation_energy_eV_per_atom": -3.666, "structure_is_from": "the Materials Project"}, {"formula": "Ca2Al2SiO7", "space_group": "P2_1", "share_of_atoms": 0.225, "formation_energy_eV_per_atom": -3.408, "structure_is_from": "the Materials Project"}, {"formula": "CaCrO4", "space_group": "I4_1/amd", "share_of_atoms": 0.075, "formation_energy_eV_per_atom": -2.456, "structure_is_from": "the Materials Project"}, {"formula": "CaCr2O4", "space_group": "Pnma", "share_of_atoms": 0.044, "formation_energy_eV_per_atom": -2.708, "structure_is_from": "the Materials Project"}, {"formula": "Ca3Al2Si3O12", "space_group": "Ia-3d", "share_of_atoms": 0.042, "formation_energy_eV_per_atom": -3.401, "structure_is_from": "the Materials Project"}, {"formula": "Al2O3", "space_group": "R-3c", "share_of_atoms": 0.031, "formation_energy_eV_per_atom": -3.397, "structure_is_from": "the Materials Project"}], "energy_above_that_mixture_meV_per_atom": 32}, "notes_on_the_results": {"notes": ["Through its 8 O, each Ca shares edges with 0 to 3 Ca, 1 to 4 Y, 3 to 5 Al, 1 to 2 Cr and 0 to 1 Si, and corners with 3 to 4 Al and 0 to 1 Si. Through its 8 O, each Y shares edges with 0 to 3 Ca, 1 to 4 Y, 4 to 6 Al, 0 to 2 Cr and 0 to 1 Si, and corners with 3 to 4 Al and 0 to 1 Si. Through its 4 to 6 O, each Al shares edges with 0 to 3 Ca and 0 to 4 Y, and corners with 0 to 3 Ca, 0 to 3 Y, 2 to 6 Al (Al–O–Al 127 to 137°), 0 to 2 Cr and 0 to 2 Si. Through its 6 O, Cr1 shares edges with 3 Ca and 3 Y, and corners with 5 Al and 1 Si. Through its 6 O, Cr2 shares edges with 3 Ca and 3 Y, and corners with 6 Al. Through its 4 O, Si1 shares edges with 1 Ca and 1 Y, and corners with 2 Ca, 2 Y, 3 Al and 1 Cr. Through its 4 O, Si2 shares edges with 1 Ca and 1 Y, and corners with 1 Ca, 3 Y and 4 Al.", "The formation energy is relative to fcc Ca, hcp Y (ferromagnetic in r²SCAN, unlike the real metal; the moments lower that metal by about 40 meV per Y atom), fcc Al, Cr's fitted energy, diamond Si and O₂'s fitted energy.", "No other structure of this formula was found to lie lower.", "The magnetic order is undecided, since the lowest states are too close to rank with confidence.", "Occupations of the d shells' natural orbitals, out of 1 for each spin, with U = 1 eV on Cr: Cr1, majority 0.98, 0.97, 0.41, 0.37, 0.33 and minority 0.33, 0.31, 0.19, 0.14 × 2; Cr2, majority 0.98, 0.50, 0.47, 0.41, 0.39 and minority 0.39, 0.38, 0.25, 0.24, 0.18.", "The electrons with a U may settle in several states, and this is the lowest that a search found in this cell.", "The band gap is direct, at the zone-boundary point k = (0, 0.5, −0.5). Both edges of the gap belong to the majority spin. The valence bands are as high at the zone-boundary point k = (0, 0, 0.5), to within 0.01 eV. Here k is in the reciprocal axes of the conventional cell.", "In our tests on oxides of tetravalent or pentavalent Cr, so narrow a gap in r²SCAN with a U was typically a quarter of HSE06's. So it may be several times too narrow, though the only one that we could set against measurement was too wide."]}, "run_times": {"relaxation_and_ground_state": ["The learned potential PET-OMat, first guess at the structure, which DFT may not use (80 atoms): 21 s on 4 vCPUs (Intel Xeon).", "r²SCAN+U single point, 29 runs: from 26 s (80 atoms, 8 k-points, spin-polarised, light settings) to 32 min (160 atoms, 32 k-points, spin-polarised) on 16 vCPUs, summing to 2.1 h.", "r²SCAN+U single point, 9 runs (spin-polarised): from 6 s (80 atoms, 18 k-points, light settings) to 23 s (160 atoms, 32 k-points) on one H100 GPU, summing to 91 s.", "r²SCAN+U single point, 11 runs (80 atoms, spin-polarised, light settings): from 83 s (8 k-points) to 6.7 min (18 k-points) on 4 vCPUs, summing to 31 min.", "r²SCAN+U search for the lowest filling of the orbitals (80 atoms, 8 k-points, spin-polarised, light settings): 2.8 min on one H100 GPU.", "r²SCAN+U search for the lowest filling of the orbitals (80 atoms, 8 k-points, spin-polarised, light settings): 66 s on 16 vCPUs (AMD EPYC).", "r²SCAN+U relaxation (80 atoms, 48 k-points, spin-polarised, 19 steps): 70 s on one H100 GPU.", "r²SCAN+U relaxation, 2 runs (spin-polarised): 4.5 min (80 atoms, 3×3×3 k-mesh, 6 steps) and 11 min (160 atoms, 12 k-points, 7 steps) on 16 vCPUs (AMD EPYC).", "r²SCAN+U single point with band energies, 2 runs (80 atoms, 4×4×4 k-mesh, spin-polarised): 4.7 min (bands at 45 k-points) and 9.6 min (bands at 124 k-points) on 16 vCPUs.", "Together these used 44 vCPU-hours and 5.5 min of an H100."]}}